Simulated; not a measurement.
{"material": "amorphous Mg₀.₈La₀.₂O₁.₁ on GaN", "family": "amorphous insulators on GaN and silicon carbide", "design": {"channel": "GaN", "host": "Mg", "guest": "La", "share": 0.2, "nitrogen": 0}, "what": "one cell of amorphous Mg₀.₈La₀.₂O₁.₁", "formula": "La12Mg48O66", "method": "Quenched from the melt with the learned potential PET-MAD, which also gave the vibrations, and relaxed with its cell in r²SCAN (our DFT code). The gap with vibrations is from one snapshot, so its difference from the gap at rest is noisy. A gap is at Γ. It passes over one filled level for every 20 anions, and up to as many empty ones that are spread over fewer than ten atoms. The optical permittivity is from r²SCAN in VASP.", "check_against_measurements": {"summary": "Barriers for holes were compared with 18 photoemission values from three groups, mostly of simple oxides on GaN. A change of insulator within one group's values was 0.63 eV off, against 1.03 eV for predicting no change, but among the metal oxides alone it was hardly better than predicting no change. Barriers for electrons failed the same check (1.6 eV off, no better than no change), and oxynitrides, the interface's own dipole and the other properties are unchecked.", "properties": {"barrier for holes": {"bar": "missed, with an error in a change of 0.63 eV, where 0.5 was allowed and predicting no change gives 1.03", "least_change_taken_as_resolved": "0.65 eV"}}, "failed": {"barrier for electrons": "an error in a change of 1.63 eV, against a bar of 0.50 and 1.60 for predicting no change"}}, "known_limit": "Against 12 measured cases on GaN and SiC, ten of this method's conduction edges were within about 0.8 eV, as often high as low. MgO's was about 3 eV too low, and that of an oxide of Al and Ti 1.5 eV too high. So a change in the barrier for electrons between insulators was no better than predicting none.", "caveats": ["By our own rule, a cell is partly crystallised if its cations' strongest Bragg peak is over half a perfect crystal's. Glassy ones have 0.15 to 0.4 of it, and some lie between.", "The hybrid's gaps of these glasses can miss those of real films by about 2 eV either way. Silica's is 9.9 eV against a measured 8.9 (Afanas'ev and Stesmans, 2000), and MgO's barriers on GaN are 2.3 eV for holes and 0.1 for electrons, against a measured 1.2 and 2.8 (Supardan and colleagues, 2019)."], "quench_ps": 14.1, "partly_crystallised": false, "density_g_cm3": 3.897, "optical_permittivity_zz": 3.282, "gap_ev": {"r2scan": 3.584, "hse06": 4.51, "dielectric_dependent_pbe0": 5.735, "dielectric_dependent_pbe0_with_vibrations": 5.493}, "cations": {"La": {"anions_around": 6.417, "median_bond_angstrom": 2.461}, "Mg": {"anions_around": 4.5, "median_bond_angstrom": 2.014}}, "largest_force_left_ev_angstrom": 0.055, "structure_from_learned_potential": {"lattice_angstrom": [[11.819, 0.0, 0.0], [0.0, 11.819, 0.0], [0.0, 0.0, 11.819]], "sites_fractional": [["Mg", 0.9457, 0.5315, 0.6381], ["Mg", 0.7428, 0.8558, 0.8069], ["Mg", 0.9805, 0.3333, 0.2331], ["O", 0.5572, 0.9999, 0.6416], ["O", 0.6593, 0.3878, 0.345], ["O", 0.1277, 0.8797, 0.5521], ["La", 0.259, 0.8107, 0.3934], ["O", 0.341, 0.9457, 0.5066], ["O", 0.0723, 0.5992, 0.5678], ["O", 0.4361, 0.8055, 0.2973], ["Mg", 0.5409, 0.8365, 0.6966], ["Mg", 0.3072, 0.507, 0.9534], ["O", 0.6243, 0.4253, 0.6834], ["O", 0.217, 0.0141, 0.2861], ["Mg", 0.502, 0.9419, 0.4952], ["Mg", 0.5826, 0.524, 0.011], ["Mg", 0.4218, 0.4008, 0.1528], ["O", 0.1222, 0.2517, 0.7146], ["Mg", 0.4675, 0.768, 0.9057], ["O", 0.592, 0.8938, 0.8637], ["Mg", 0.8169, 0.8639, 0.3359], ["Mg", 0.9214, 0.7709, 0.0948], ["O", 0.8413, 0.55, 0.505], ["Mg", 0.88, 0.0374, 0.1628], ["O", 0.7734, 0.2606, 0.8401], ["O", 0.5634, 0.1688, 0.8779], ["O", 0.2674, 0.0245, 0.9729], ["O", 0.5678, 0.0209, 0.1675], ["Mg", 0.5067, 0.2726, 0.9917], ["O", 0.4584, 0.5906, 0.734], ["O", 0.9115, 0.3692, 0.6552], ["Mg", 0.5221, 0.1536, 0.5722], ["O", 0.0203, 0.9164, 0.0633], ["Mg", 0.7139, 0.1003, 0.8703], ["O", 0.9757, 0.0071, 0.3187], ["Mg", 0.7403, 0.2977, 0.2371], ["O", 0.9019, 0.2842, 0.3823], ["O", 0.539, 0.5284, 0.1853], ["O", 0.7783, 0.0471, 0.0112], ["O", 0.2683, 0.474, 0.1143], ["O", 0.4561, 0.4279, 0.9743], ["La", 0.9973, 0.619, 0.3857], ["Mg", 0.2331, 0.2953, 0.0978], ["O", 0.7144, 0.4991, 0.9047], ["Mg", 0.6223, 0.2723, 0.751], ["Mg", 0.0839, 0.8966, 0.2155], ["Mg", 0.9146, 0.9639, 0.9431], ["Mg", 0.9915, 0.9424, 0.4885], ["O", 0.4378, 0.2563, 0.6738], ["La", 0.7417, 0.3748, 0.5213], ["La", 0.7257, 0.5618, 0.2407], ["Mg", 0.3145, 0.0797, 0.4175], ["O", 0.33, 0.6739, 0.9452], ["O", 0.2864, 0.6968, 0.581], ["Mg", 0.6194, 0.5668, 0.7715], ["Mg", 0.1153, 0.3647, 0.84], ["O", 0.0093, 0.7513, 0.2469], ["O", 0.488, 0.0945, 0.4158], ["La", 0.0588, 0.2833, 0.512], ["O", 0.8399, 0.4005, 0.1553], ["O", 0.7536, 0.1348, 0.2534], ["Mg", 0.6719, 0.1288, 0.1066], ["La", 0.9231, 0.1674, 0.7251], ["O", 0.5698, 0.586, 0.4502], ["O", 0.3855, 0.8351, 0.7667], ["O", 0.3887, 0.2314, 0.1016], ["La", 0.1923, 0.8367, 0.9649], ["La", 0.3716, 0.0255, 0.1438], ["O", 0.3747, 0.4734, 0.5375], ["Mg", 0.0028, 0.2222, 0.9963], ["Mg", 0.4475, 0.6313, 0.5669], ["O", 0.9499, 0.3788, 0.9427], ["O", 0.9706, 0.1775, 0.1475], ["O", 0.049, 0.6518, 0.0186], ["Mg", 0.7768, 0.3519, 0.0004], ["Mg", 0.3139, 0.3461, 0.4504], ["O", 0.5705, 0.6864, 0.0082], ["Mg", 0.1265, 0.6469, 0.1702], ["O", 0.1606, 0.2594, 0.9579], ["Mg", 0.071, 0.6155, 0.858], ["La", 0.3987, 0.6903, 0.1391], ["O", 0.04, 0.4996, 0.2208], ["Mg", 0.1206, 0.7387, 0.6297], ["Mg", 0.3054, 0.6683, 0.765], ["Mg", 0.0922, 0.1273, 0.2535], ["O", 0.8995, 0.8025, 0.4711], ["Mg", 0.8567, 0.1164, 0.3885], ["O", 0.648, 0.2874, 0.0847], ["La", 0.6545, 0.8627, 0.0662], ["La", 0.4326, 0.0227, 0.8445], ["O", 0.7084, 0.7351, 0.3329], ["Mg", 0.2763, 0.1994, 0.6634], ["O", 0.9172, 0.5774, 0.7936], ["Mg", 0.7257, 0.0363, 0.5965], ["O", 0.1486, 0.7477, 0.7888], ["O", 0.6817, 0.7215, 0.7308], ["O", 0.7206, 0.981, 0.4337], ["O", 0.4284, 0.8707, 0.0351], ["Mg", 0.9533, 0.5108, 0.0754], ["Mg", 0.1715, 0.1167, 0.8701], ["O", 0.8255, 0.627, 0.0862], ["Mg", 0.5521, 0.7326, 0.3787], ["O", 0.6813, 0.1996, 0.6047], ["O", 0.2653, 0.0556, 0.7409], ["O", 0.0053, 0.0918, 0.8842], ["O", 0.1478, 0.2821, 0.2425], ["Mg", 0.4514, 0.4256, 0.674], ["O", 0.7929, 0.0058, 0.7539], ["O", 0.8354, 0.8117, 0.9324], ["O", 0.1599, 0.4192, 0.4411], ["La", 0.7389, 0.7125, 0.5381], ["O", 0.1955, 0.5055, 0.8297], ["O", 0.5368, 0.7855, 0.5367], ["Mg", 0.6214, 0.0589, 0.3224], ["Mg", 0.2678, 0.9147, 0.6497], ["Mg", 0.2037, 0.4473, 0.2748], ["O", 0.3743, 0.3926, 0.3097], ["O", 0.9205, 0.0871, 0.5442], ["Mg", 0.8466, 0.4196, 0.8099], ["Mg", 0.5098, 0.4644, 0.3616], ["Mg", 0.227, 0.5557, 0.508], ["Mg", 0.8141, 0.6432, 0.9167], ["O", 0.2495, 0.2033, 0.5006], ["O", 0.221, 0.792, 0.1608], ["O", 0.2065, 0.6214, 0.3405], ["O", 0.812, 0.8838, 0.1748]]}, "structure_after_r2scan": {"lattice_angstrom": [[11.785, 0.159, 0.288], [0.159, 11.73, -0.139], [0.288, -0.139, 11.999]], "sites_fractional": [["Mg", 0.9355, 0.5379, 0.6423], ["Mg", 0.7376, 0.8537, 0.8075], ["Mg", 0.9801, 0.3295, 0.2329], ["O", 0.5552, 0.005, 0.6462], ["O", 0.6509, 0.3843, 0.3512], ["O", 0.1175, 0.8868, 0.5679], ["La", 0.2451, 0.8273, 0.3986], ["O", 0.3344, 0.9545, 0.5111], ["O", 0.0676, 0.603, 0.5736], ["O", 0.4179, 0.7994, 0.3058], ["Mg", 0.5374, 0.8376, 0.6922], ["Mg", 0.3114, 0.5079, 0.9537], ["O", 0.6231, 0.4332, 0.6861], ["O", 0.2376, 0.0265, 0.291], ["Mg", 0.4955, 0.9509, 0.5053], ["Mg", 0.59, 0.5253, 0.0013], ["Mg", 0.4291, 0.4048, 0.1515], ["O", 0.1142, 0.2623, 0.7117], ["Mg", 0.471, 0.7742, 0.9121], ["O", 0.5924, 0.9172, 0.8777], ["Mg", 0.8342, 0.8528, 0.3243], ["Mg", 0.9141, 0.7633, 0.0849], ["O", 0.8382, 0.552, 0.5073], ["Mg", 0.8826, 0.0382, 0.1546], ["O", 0.7896, 0.2488, 0.8423], ["O", 0.5697, 0.1814, 0.8663], ["O", 0.2833, 0.0094, 0.9717], ["O", 0.5712, 0.013, 0.1783], ["Mg", 0.5143, 0.274, 0.9909], ["O", 0.4504, 0.5932, 0.72], ["O", 0.9047, 0.3716, 0.6526], ["Mg", 0.528, 0.1638, 0.5795], ["O", 0.0136, 0.9104, 0.0588], ["Mg", 0.7119, 0.0914, 0.8711], ["O", 0.9861, 0.9998, 0.3182], ["Mg", 0.7321, 0.2954, 0.236], ["O", 0.9056, 0.2819, 0.3842], ["O", 0.5438, 0.5475, 0.1655], ["O", 0.7817, 0.0492, 0.0097], ["O", 0.2701, 0.4773, 0.1155], ["O", 0.4614, 0.43, 0.976], ["La", 0.9976, 0.6159, 0.3915], ["Mg", 0.2397, 0.2935, 0.095], ["O", 0.7269, 0.4711, 0.9137], ["Mg", 0.6472, 0.2863, 0.7598], ["Mg", 0.0624, 0.8835, 0.2095], ["Mg", 0.9139, 0.9572, 0.938], ["Mg", 0.9844, 0.9413, 0.4947], ["O", 0.4223, 0.2604, 0.6709], ["La", 0.7434, 0.3749, 0.5218], ["La", 0.7184, 0.5588, 0.2456], ["Mg", 0.3239, 0.0875, 0.4191], ["O", 0.3333, 0.676, 0.9484], ["O", 0.2822, 0.7046, 0.5785], ["Mg", 0.6059, 0.5851, 0.7722], ["Mg", 0.1211, 0.3614, 0.8477], ["O", 0.9824, 0.7447, 0.2443], ["O", 0.4963, 0.0987, 0.4266], ["La", 0.0534, 0.2915, 0.5138], ["O", 0.8385, 0.3931, 0.1557], ["O", 0.757, 0.1334, 0.254], ["Mg", 0.6713, 0.1213, 0.114], ["La", 0.9354, 0.1576, 0.7291], ["O", 0.5686, 0.5936, 0.4395], ["O", 0.3875, 0.8383, 0.7738], ["O", 0.3949, 0.2269, 0.0973], ["La", 0.19, 0.8332, 0.9664], ["La", 0.3797, 0.0186, 0.143], ["O", 0.3819, 0.4722, 0.5257], ["Mg", 0.0104, 0.2157, 0.9978], ["Mg", 0.444, 0.639, 0.5615], ["O", 0.961, 0.3722, 0.944], ["O", 0.9825, 0.17, 0.1478], ["O", 0.0409, 0.6458, 0.0207], ["Mg", 0.7796, 0.3394, 0.0023], ["Mg", 0.3078, 0.3477, 0.4431], ["O", 0.6068, 0.6704, 0.9258], ["Mg", 0.1104, 0.643, 0.1677], ["O", 0.1711, 0.2516, 0.9576], ["Mg", 0.0662, 0.6122, 0.8602], ["La", 0.3763, 0.6803, 0.1555], ["O", 0.0326, 0.4982, 0.2203], ["Mg", 0.1165, 0.7412, 0.6378], ["Mg", 0.3069, 0.6726, 0.7701], ["Mg", 0.1019, 0.1244, 0.2542], ["O", 0.9045, 0.7984, 0.467], ["Mg", 0.8591, 0.1129, 0.3873], ["O", 0.6465, 0.2804, 0.0891], ["La", 0.6599, 0.8507, 0.069], ["La", 0.4392, 0.0428, 0.8255], ["O", 0.7053, 0.743, 0.3256], ["Mg", 0.2668, 0.2032, 0.6599], ["O", 0.9144, 0.5758, 0.8004], ["Mg", 0.7364, 0.0412, 0.5969], ["O", 0.146, 0.7461, 0.7944], ["O", 0.6744, 0.7361, 0.7125], ["O", 0.7348, 0.9834, 0.4357], ["O", 0.4521, 0.8379, 0.0661], ["Mg", 0.945, 0.5063, 0.0739], ["Mg", 0.1805, 0.103, 0.8807], ["O", 0.8081, 0.6282, 0.0849], ["Mg", 0.546, 0.741, 0.3743], ["O", 0.6839, 0.2047, 0.6099], ["O", 0.2632, 0.0605, 0.7401], ["O", 0.0153, 0.0808, 0.8862], ["O", 0.1506, 0.2827, 0.2393], ["Mg", 0.4502, 0.4271, 0.6685], ["O", 0.7978, 0.9989, 0.7505], ["O", 0.8302, 0.8078, 0.9297], ["O", 0.1571, 0.4274, 0.4376], ["La", 0.7323, 0.7224, 0.526], ["O", 0.1993, 0.5034, 0.8377], ["O", 0.5303, 0.7933, 0.533], ["Mg", 0.6307, 0.0514, 0.3284], ["Mg", 0.2632, 0.9162, 0.6536], ["Mg", 0.2006, 0.4472, 0.2725], ["O", 0.3754, 0.3999, 0.3054], ["O", 0.9177, 0.0911, 0.5438], ["Mg", 0.8597, 0.4144, 0.8169], ["Mg", 0.4993, 0.4592, 0.3865], ["Mg", 0.2265, 0.5627, 0.5045], ["Mg", 0.7909, 0.6356, 0.9189], ["O", 0.2448, 0.2097, 0.4993], ["O", 0.2036, 0.7927, 0.1619], ["O", 0.2024, 0.6302, 0.3376], ["O", 0.8103, 0.8893, 0.1716]]}, "run_times": ["r²SCAN and HSE06 on the channel's crystal in our DFT code (4 atoms): 11 s on 16 vCPUs (Intel Xeon).", "melt, quench and vibrations of the glass with PET-MAD, 6 runs (126 atoms): 1,002 to 2,464 s each on 4 vCPUs (AMD EPYC, Intel Xeon).", "r²SCAN relaxation of the glass in our DFT code, 6 runs (126 atoms): 178 to 383 s each on 16 vCPUs (AMD EPYC, Intel Xeon).", "levels of the glass in our DFT code, once with HSE06 and twice with dielectric-dependent PBE0, 6 runs (126 atoms): 284 to 640 s each on 16 vCPUs (AMD EPYC, Intel Xeon).", "melt and quench of the insulator on the channel with PET-MAD, 10 runs (303 atoms): 754 to 2,238 s each on 16 vCPUs (AMD EPYC, Intel Xeon).", "r²SCAN relaxation of the stack in our DFT code, 10 runs (393 atoms): 368 to 1,108 s each on 16 vCPUs (AMD EPYC, Intel Xeon)."]}